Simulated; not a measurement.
{"formula": "Ba2LaReO6", "space_group": "Fm-3m", "property": "orbital make-up of the electronic states", "method": {"name": "r²SCAN, with Löwdin's projections of the states", "program": "our DFT code", "known_error": "In our tests on 61 crystals, our DFT code and VASP agreed within 0.05 eV on a centre and 1 point on a share nine times in ten, but another choice of orbitals often changes a share by 10 to 60% of itself, and typically moves a centre by 0.1 eV, or by 0.3 for an early metal's d and 0.7 for a metal's p."}, "notes": ["Our DFT code projects the states on free atoms' orbitals, made orthogonal by Löwdin's method, and our own script averages over energy, so counts and shares are approximate.", "A shell's centre is the mean energy of the middle 80% of its filled states, over all its element's atoms, and its marks are the means around their 10% and 90% points. Its count includes its share of the bonds, so a formally empty shell has one too.", "What a shell has below the lowest energy that is counted, as in the 2s bands of N, O and F, is left out, so its count can be short.", "Energies are from the Fermi level, and states are counted down to −12 eV, or −17 for Ba 5p. A shell may have gaps between its marks, so its centre is a mean and needn't be a level. Weight in a distant band can pull a mark far out, and the centre too.", "Densities of states are of both spins, and are converged to about 5%, except beside narrow peaks and in dips. Those at the Fermi level are averaged over about 0.1 eV, so beside a steep edge they take in its tail.", "The rest of the states lies in shells that aren't named, such as most elements' outer s, or in no orbital, as between the atoms. Most metals' empty p shells aren't projected on, so their neighbours' counts and shares take in part of that weight.", "The empty d shell of Ba is projected on for the shares, and not for the counts.", "The d shells of Ba and La are wide enough to take in part of the neighbours' states, so their weight in the filled states and at the Fermi level can be too high.", "The f shell of La is empty in the free atom, so its count is mixed in from other states, and its weight in the filled states and at the Fermi level depends much on the projection.", "These states are calculated without spin–orbit coupling, which would split Ba 5p and Re 5d.", "The remaining notes are on the crystal's structure and ground state.", "A real form can lie above another if it is made at high pressure or temperature. DFT can also misrank two forms, as r²SCAN puts rutile above anatase, and hcp Co above bcc.", "Without a U, r²SCAN can turn an insulating oxide or halide with moments into a metal.", "The magnetic orders were compared without spin–orbit coupling, which is strong on Re, and can change which is lowest.", "r²SCAN can give a metal moments that are too large, or that the real one lacks, and can choose the wrong order."], "caution": "The crystal's structure or ground state is in some doubt; see the notes after the results.", "values": {"filled_shells": {"Ba 5p": {"electrons_per_atom": 5.9, "centre_eV": -13.72, "lower_mark_eV": -13.9, "upper_mark_eV": -13.5}, "La 5d": {"electrons_per_atom": 1.4, "centre_eV": -4.71, "lower_mark_eV": -6.9, "upper_mark_eV": -1.8}, "La 4f": {"electrons_per_atom": 0.3, "centre_eV": -3.83, "lower_mark_eV": -5.9, "upper_mark_eV": -1.5}, "Re 5d": {"electrons_per_atom": 4.2, "centre_eV": -5.01, "lower_mark_eV": -6.8, "upper_mark_eV": -0.2}, "O 2p": {"electrons_per_atom": 4.9, "centre_eV": -4.33, "lower_mark_eV": -6.5, "upper_mark_eV": -2.9}}, "states_at_the_fermi_level_per_eV_per_atom": 0.42, "mean_states_per_eV_per_atom_in_ranges_from_the_fermi_level": {"−1.5 to 0 eV": 0.13, "−0.3 to 0 eV": 0.39, "0 to 0.3 eV": 0.31, "0 to 1.5 eV": 0.21}, "shares_at_the_fermi_level_percent": {"Re 5d": 57, "O 2p": 32, "Ba 5d": 5, "La 4f": 2, "La 5d": 2, "the rest": 3}, "states_at_the_fermi_level_per_eV_per_atom_of_its_element": {"Ba 5d": 0.11, "La 5d": 0.063, "La 4f": 0.077, "Re 5d": 2.36, "O 2p": 0.22}}, "structure": {"cell": {"a": 8.617}, "sites": [["Ba", "8c", 0.25, 0.25, 0.25], ["La", "4a", 0, 0, 0], ["Re", "4b", 0.5, 0.5, 0.5], ["O", "24e", 0.2727, 0, 0]], "relaxed_in": "r²SCAN", "starting_structure": "a calculated one from the Materials Project"}, "ground_state": {"method": "r²SCAN", "program": "our DFT code", "energy_above_hull_meV_per_atom": 41, "magnetic_order": "ferromagnetic", "kind_of_order_is_decided_in_this_method": false}, "notes_on_the_results": {"notes": ["Within 1.5 eV of the Fermi level the density of states, per eV and atom and averaged over about 0.1 eV, is highest (0.46) at −0.05 eV. It stays above half of that from −0.38 to +0.28 eV. Unaveraged, it is under 0.002, as in a gap or a very light band, from about −2.62 to −0.92 eV.", "The remaining notes are on the crystal's structure and ground state.", "Another structure of this formula, one built by analogy with a form of Ba₂ErReO₆, in space group C2/m, lies 11 meV per atom below the crystal.", "The magnetic order is undecided, since the lowest states are too close to rank with confidence.", "The Re ions lie on a symmetry axis and, by a rough count from the net moment, may have their d level partly filled. Uniform strains that split it led to no clearly lower state, but no run started from a Jahn–Teller distortion that alternates from ion to ion. So r²SCAN could have missed a gap that needs such a distortion, or an order of the orbitals or charges."]}, "run_times": {"this_property": ["Our DFT code, r²SCAN single point with density of states, 2 runs (10 atoms, 7×7×7 k-mesh, 13×13×13 k-mesh for the density of states, spin-polarised): 18 to 19 s each on 16 vCPUs (AMD EPYC).", "Of these, the runs added for the analysis of the shells (methods run: r²SCAN) used 5.1 vCPU-minutes.", "Of these, the runs added for the analysis of the Fermi level (methods run: r²SCAN) used 4.8 vCPU-minutes.", "A calculation may also rest on runs that weren't added for it."]}}